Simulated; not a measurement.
{"formula": "Rh3IrGa4", "space_group": "P4/mmm", "property": "Mössbauer parameters", "of": {"nucleus": "193Ir"}, "method": {"name": "r²SCAN", "program": "our DFT code", "known_error": "In our tests its isomer shifts missed 7 measured ones by 0.12 mm/s on average, of a range of 2.5, but none was in an alloy."}, "notes": ["The parameters are for atoms at rest. They are calculated with harder PAW data than usual. Velocities are for the γ ray of 73 keV. The splitting has the sign of eQVzz, for the ground level's tabulated quadrupole moment Q of +751 mb (Stone, IAEA, INDC(NDS)-0833, 2021).", "The isomer shift is against Ir metal, from the density at the nucleus by a straight line that is fitted to the measured shifts of 7 sites. So few sites make the known error itself unsure, and five of them are complex ions, which we calculated in salts of our own choice. We have compared this nucleus's splitting with measurement in only one oxide, where they agreed.", "Spin–orbit coupling is left out, which can move the gradients at and beside Ir. In our tests it moved some heavy elements' by next to nothing, and Bi's in Bi₂Se₃ by over half.", "In our repeats, our DFT code's and VASP's largest splittings of this nucleus differed by over a quarter in 8 of 34 crystals."], "values": {"sites": {"Ir": {"isomer_shift_mm_per_s": -1.12}}}, "structure": {"cell": {"a": 4.261, "c": 5.999}, "sites": [["Rh", "1a", 0, 0, 0], ["Rh", "1b", 0, 0, 0.5], ["Rh", "1c", 0.5, 0.5, 0], ["Ir", "1d", 0.5, 0.5, 0.5], ["Ga", "4i", 0, 0.5, 0.2483]], "relaxed_in": "r²SCAN", "starting_structure": "a calculated one from the Alexandria database"}, "ground_state": {"method": "r²SCAN", "program": "our DFT code", "energy_above_hull_meV_per_atom": 0, "magnetic_order": "none"}, "notes_on_the_results": {"notes": ["At Ir the calculation gives a quadrupole splitting of +0.03 mm/s, from Vzz = +0.182 along c and η = 0 (a coarser mesh of k-points changes it by 0.06 mm/s), with Vzz in 10²¹ V/m². The mesh changes the quadrupole splitting by more than its size, so it isn't given as a value.", "By Löwdin's projections, Ir's d orbitals hold 8.15 electrons, and dxy + dx²−y² − (dxz + dyz)/2 − dz² is +0.02, with z along the axis of Vzz. These counts move charge from anions to cations, so they compare only between sites with like neighbours, and to about 0.03 electron. A positive imbalance makes Vzz more positive, but uneven p orbitals, which aren't counted, often outweigh it."]}, "run_times": {"this_property": ["Our DFT code, r²SCAN single point with electric field gradients (8 atoms, 3,528 k-points, 800 eV cutoff): 36 s on 16 vCPUs (AMD EPYC).", "Our DFT code, r²SCAN single point with electric field gradients (8 atoms, 1,694 k-points, 800 eV cutoff): 64 s on 4 vCPUs (AMD EPYC).", "Our DFT code, r²SCAN single point (8 atoms, 768 k-points): 21 s on 4 vCPUs (AMD EPYC).", "Together these used 15 vCPU-minutes."]}}